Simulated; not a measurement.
{"formula": "Ba3Mg2Au4Ga2", "space_group": "P-3m1", "property": "electric field gradients and quadrupole couplings", "method": {"name": "r²SCAN", "program": "dft", "known_error": "These runs use's own PAW data, which differ from the ground state's."}, "notes": ["The gradients are for atoms at rest. Vzz is the tensor's principal value of largest size. A coupling is the size of eQVzz/h, for the isotope's tabulated quadrupole moment Q (Stone, IAEA, INDC(NDS)-0833, 2021). A site's number counts its element's sites in the structure's order.", "Spin–orbit coupling is left out, which can move the gradients at and beside Au. In our tests it moved some heavy elements' by next to nothing, and Bi's in Bi₂Se₃ by over half."], "caution": "Some of these results are doubtful; see the notes after them.", "values": {"sites": {"Ba1": {"Vzz_1e21_V_per_m2": -9.07, "asymmetry": 0.0, "isotope": "137Ba", "quadrupole_coupling_size_MHz": 51.8, "highest_NQR_line_MHz": 25.9}, "Ba2": {"Vzz_1e21_V_per_m2": -6.29, "asymmetry": 0.0, "isotope": "137Ba", "quadrupole_coupling_size_MHz": 35.9, "highest_NQR_line_MHz": 17.9}, "Mg": {"Vzz_1e21_V_per_m2": null}, "Au1": {"Vzz_1e21_V_per_m2": 35.9, "asymmetry": 0.0, "Vzz_axis": "along c", "isotope": "197Au", "quadrupole_coupling_size_MHz": 474, "highest_NQR_line_MHz": 237}, "Au2": {"Vzz_1e21_V_per_m2": 7.61, "asymmetry": 0.0, "Vzz_axis": "along c (towards a neighbouring Mg)", "isotope": "197Au", "quadrupole_coupling_size_MHz": 101, "highest_NQR_line_MHz": 50.3}, "Ga": {"Vzz_1e21_V_per_m2": 9.59, "asymmetry": 0.0, "isotope": "69Ga", "quadrupole_coupling_size_MHz": 39.7, "highest_NQR_line_MHz": 19.8}}}, "structure": {"cell": {"a": 4.59, "c": 16.993}, "sites": [["Ba", "1a", 0, 0, 0], ["Ba", "2c", 0, 0, 0.2737], ["Mg", "2d", "1/3", "2/3", 0.443], ["Au", "2d", "1/3", "2/3", 0.1375], ["Au", "2d", "1/3", "2/3", 0.6019], ["Ga", "2d", "1/3", "2/3", 0.8626]], "relaxed_in": "r²SCAN", "starting_structure": "a calculated one from the Alexandria database"}, "ground_state": {"method": "r²SCAN", "program": "dft", "energy_above_hull_meV_per_atom": 91, "magnetic_order": "none", "kind_of_order_is_decided_in_this_method": false}, "notes_on_the_results": {"notes": ["In 10²¹ V/m², Vzz comes out as +0.09 (asymmetry 0.00) at Mg. That isn't given as a value, since it changes much with the k-points.", "At Au2, a coarser mesh of k-points changes the gradient by 10%.", "By Löwdin's projections in the DFT code, Au1's d orbitals hold 9.62 electrons, and dxy + dx²−y² − (dxz + dyz)/2 − dz² is −0.05, with z along the axis of Vzz; Au2's d orbitals hold 9.81 electrons, and dxy + dx²−y² − (dxz + dyz)/2 − dz² is +0.01, with z along the axis of Vzz. These counts move charge from anions to cations, so they compare only between sites with like neighbours, and to about 0.03 electron. A positive imbalance makes Vzz more positive, but uneven p orbitals, which aren't counted, often outweigh it.", "The gradient at Au1 and Au2 is less sure than the known error says. Those of linear gold(I) were 11 to 38% too small, and those of square-planar gold(III) up to 1.9 mm/s off, most of all where the measured one is near zero.", "At Ba1, Ba2 and Ga, a coarser mesh of k-points may change the gradient by up to a quarter, or by 0.04 × 10²¹ V/m² where it is small.", "The remaining notes are on the crystal's structure and ground state.", "The magnetic order is undecided, since the lowest states are too close to rank with confidence."]}, "run_times": {"this_property": ["r²SCAN single point with electric field gradients (11 atoms, 784 k-points): 1.7 min on 4 vCPUs (Intel Xeon).", "r²SCAN single point with electric field gradients on a coarser k-mesh as a check (11 atoms, 363 k-points): 22 s on 4 vCPUs (Intel Xeon).", "r²SCAN single point (11 atoms, 363 k-points): 42 s on 4 vCPUs (AMD EPYC).", "Together these used 11 vCPU-minutes."]}}